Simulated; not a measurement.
{"material": "amorphous SiO₂/largely crystalline HfO₂ with an oxide layer of 75% Pr and 25% P", "family": "dipole layers between amorphous silica and largely crystalline hafnia", "design": {"dopant": "Pr", "codopant": "P", "share": 25}, "added_cations_1e14_per_cm2": {"P": 1.81, "Pr": 5.44}, "method": "Learned potentials made this structure. NEP89 quenched the two films, and PET-MAD relaxed them, and then, with every mass set to 25 u, melted the middle of the stack at 5000 K, held it at 3200 K for 4.5 ps, cooled it to 1400 K in 9 ps and then to 100 K, and relaxed it. r²SCAN in our DFT code at 500 eV (PAW, Γ point, dipole correction) then relaxed it for up to 12 steps, towards 0.12 eV/Å. Atoms tagged 0 stayed where the potentials put them, and those tagged 2 moved as one body. The undoped stacks' and crystalline oxides' values were calculated beforehand in our DFT code, with the same PAW files. A threshold shift is the vacuum step of a blank, which is the same stack with a layer of HfO₂, less this stack's. The learned potential is poor for open 4f shells, so it melted La in place of Pr, and only the DFT relaxation tells the two apart. There Pr is trivalent, with its 4f electrons held in the core, so their levels are left out of the gap. In trials with P alone, no chain of bonds joined the silica to the hafnia in 3 of 16 cells. The shift of such a cell is that of two separate faces with the oxide between them, and not of a bonded gate stack.", "check_against_measurements": "This method missed its check: for six elements, differences between mean shifts were 0.32 V off, where 0.25 was allowed and predicting no change gives 0.44. That supports a large change's direction, and not its size. The other quantities are unchecked. No measured shift was compared for P. No measured shift was compared for Pr.", "limits": "There is no silicon channel, gate metal or fixed charge, and the layer was put at the interface by hand. The potentials have no explicit long-range electrostatics. PET-MAD's energies favour large dipoles more than r²SCAN's do, so it probably exaggerates differences between layers. The slab's free faces can set its gap. The melt's height is fixed by an assumed volume for each oxide, which the added thickness mostly repeats.", "note": "This is one small glass. Its step scatters from glass to glass by 0.6 to 1.2 V, depending on the layer, so only the mean of many is a prediction. A state's shares are as our DFT code divides it among the atoms, and another division would give other shares.", "caution": "Some of these results are doubtful; see the notes after them.", "zero_of_the_shifts": "The blank only adds HfO₂ to HfO₂, which should shift nothing, yet its vacuum step lies 0.26 ± 0.05 V from that of the stack with no layer, for an unknown cause. So the zero of these shifts is unsure by about that much, and those from the blank were mostly more negative than the measured ones.", "threshold_shift_of_all_cells_V": {"mean": -0.484, "standard_error": 0.085, "cells": 127, "mean_from_the_stack_with_no_layer": -0.223}, "r2SCAN": {"vacuum_step_hafnia_less_silica_eV": -1.256, "slab_gap_eV": 4.352, "highest_filled_state_shares": {"Si": 0.0, "O": 0.94, "Hf": 0.05, "P": 0.0, "Pr": 0.01}, "lowest_empty_state_shares": {"Si": 0.0, "O": 0.4, "Hf": 0.6, "P": 0.0, "Pr": 0.0}, "threshold_shift_V": -0.287, "largest_force_left_eV_per_angstrom": 0.78, "dopants": {"P": {"effective_coordination_number": 3.95, "oxygen_bond_angstrom": 1.545, "share_of_its_oxygens_on_Si": 0.0, "share_of_its_oxygens_on_Hf": 0.5}, "Pr": {"effective_coordination_number": 5.9, "oxygen_bond_angstrom": 2.421, "share_of_its_oxygens_on_Si": 0.22, "share_of_its_oxygens_on_Hf": 0.63}}, "Si_O_Si_bridges": 46, "oxygens_on_one_Si": 4, "O_O_bonds": 0}, "structure_from_the_learned_potentials": {"cell_angstrom": [10.5, 10.5, 30.0], "elements": "Si O Si Si Si O O O O Si O O Si O O O O O Si O O Si O O Si Si O Si O Si O O O O Si O O Si O Si O O O Si Si O Si Si Si O Si O O O Si O O O O O O O O Si O O O O O Si O O Hf O Hf O O O O O O Hf O O O Hf Hf O Hf O O Hf Hf Hf O O Hf O Hf O O Hf Hf Hf O Hf O O O Hf O O Hf Hf Hf O O O O O O Hf O O Hf O O O O O O O O O O Hf O O Hf Hf O O O O O O O O P Pr O O Pr O O Pr O O Pr O O Pr P Pr O O", "tags": "0000100111000100000111001101100111011011100001101100001110011011110010002212121222122121222221112111211221222211221221211221112222211111121111111111111111111111111111", "positions_angstrom": [[8.664, 9.329, 6.41], [10.185, 8.838, 6.349], [7.684, 6.596, 6.263], [7.259, 2.282, 8.689], [7.922, 8.943, 11.805], [2.057, 10.131, 6.331], [5.978, 1.662, 7.895], [2.466, 6.293, 11.737], [7.016, 3.321, 14.558], [2.799, 2.38, 9.278], [9.453, 3.037, 5.416], [3.985, 9.291, 7.806], [4.941, 5.082, 6.436], [10.152, 10.266, 9.629], [10.035, 4.465, 7.666], [1.264, 8.725, 8.395], [8.048, 9.364, 7.93], [1.68, 3.224, 8.463], [7.469, 8.053, 8.73], [3.853, 9.936, 12.687], [3.563, 7.346, 9.664], [2.273, 9.95, 12.306], [6.226, 5.941, 5.92], [8.746, 0.332, 5.8], [5.225, 4.356, 9.362], [3.909, 6.538, 11.031], [8.416, 2.32, 7.574], [9.155, 0.752, 10.464], [4.202, 3.138, 9.369], [5.539, 1.998, 6.35], [4.389, 0.881, 6.079], [8.884, 4.373, 11.818], [0.41, 7.82, 10.793], [7.743, 1.21, 9.807], [3.386, 0.126, 7.121], [2.443, 2.198, 10.867], [0.4, 4.665, 10.145], [2.026, 5.938, 6.284], [8.82, 10.314, 11.752], [5.003, 9.142, 11.863], [6.736, 3.705, 9.333], [6.88, 1.986, 5.427], [7.811, 8.13, 5.662], [4.512, 8.522, 9.108], [0.859, 4.606, 8.58], [9.934, 2.156, 10.656], [2.048, 2.349, 12.447], [1.22, 8.806, 6.773], [10.182, 3.655, 11.239], [4.869, 5.27, 10.683], [9.922, 4.499, 6.036], [8.8, 5.603, 5.641], [1.813, 5.718, 7.885], [5.887, 7.891, 8.589], [1.132, 7.182, 12.128], [0.705, 3.327, 12.498], [4.837, 9.555, 10.308], [4.932, 5.23, 8.04], [3.539, 5.602, 5.818], [2.02, 9.806, 10.713], [1.605, 0.797, 12.874], [0.9, 5.006, 5.52], [4.773, 7.521, 12.008], [0.794, 9.137, 9.864], [7.834, 8.251, 10.299], [6.474, 9.494, 12.336], [4.967, 3.49, 6.126], [1.839, 7.519, 6.031], [1.672, 8.559, 12.972], [8.409, 1.913, 6.003], [7.998, 6.759, 7.878], [3.024, 1.074, 8.364], [6.267, 5.31, 23.058], [7.379, 3.56, 22.767], [4.574, 0.124, 20.478], [10.1, 0.058, 22.57], [8.159, 0.385, 20.073], [7.71, 1.811, 24.581], [5.75, 10.351, 18.747], [4.901, 1.807, 24.533], [10.099, 3.553, 22.566], [3.603, 0.057, 24.156], [8.614, 2.94, 19.376], [2.131, 0.056, 22.764], [7.381, 0.062, 22.768], [10.001, 7.067, 20.385], [1.016, 1.807, 23.047], [5.507, 2.944, 18.588], [1.017, 8.807, 23.049], [2.459, 8.808, 24.579], [2.458, 1.81, 24.573], [8.855, 3.557, 24.154], [1.017, 5.306, 23.048], [7.202, 1.739, 18.844], [4.366, 1.118, 16.343], [8.854, 8.7, 20.743], [6.268, 8.811, 23.056], [7.5, 2.912, 16.936], [7.514, 9.041, 19.228], [5.616, 5.305, 20.855], [4.851, 0.06, 22.573], [2.174, 5.37, 18.185], [10.076, 3.804, 20.429], [8.854, 0.06, 24.156], [7.712, 5.308, 24.584], [4.389, 9.926, 17.202], [10.153, 1.808, 24.526], [4.902, 5.309, 24.532], [2.13, 7.057, 22.766], [6.265, 1.81, 23.057], [0.558, 4.115, 18.656], [8.921, 1.64, 15.298], [3.604, 7.056, 24.158], [3.601, 3.557, 24.156], [10.03, 10.473, 20.495], [10.098, 7.056, 22.566], [4.901, 8.807, 24.529], [0.882, 8.832, 20.852], [2.458, 5.307, 24.578], [0.986, 5.719, 16.399], [6.132, 8.743, 20.845], [8.857, 7.058, 24.157], [7.711, 8.814, 24.583], [0.357, 10.278, 18.631], [4.733, 3.439, 20.41], [0.774, 1.69, 16.66], [4.85, 7.058, 22.573], [10.153, 5.306, 24.523], [4.85, 3.558, 22.574], [2.13, 3.559, 22.761], [10.153, 8.803, 24.525], [0.489, 1.841, 20.762], [8.883, 5.45, 20.014], [8.698, 7.63, 18.476], [3.569, 8.827, 20.666], [9.854, 0.269, 16.765], [3.246, 6.86, 19.219], [7.379, 7.061, 22.773], [2.127, 8.624, 19.162], [4.838, 7.145, 20.437], [2.769, 3.752, 16.912], [3.49, 1.78, 20.613], [6.071, 1.762, 20.831], [8.056, 0.117, 17.659], [10.25, 9.167, 15.797], [3.122, 4.158, 19.509], [8.385, 7.81, 12.818], [3.208, 10.444, 18.811], [5.65, 6.908, 17.081], [1.343, 7.773, 15.424], [0.308, 6.398, 13.261], [9.171, 4.148, 15.469], [5.006, 3.348, 16.294], [0.789, 7.031, 18.76], [4.453, 5.95, 16.972], [1.147, 3.49, 15.269], [2.7, 8.722, 17.088], [2.897, 2.946, 13.66], [9.009, 5.531, 17.662], [0.75, 5.407, 21.018], [6.893, 6.189, 16.535], [8.447, 5.721, 13.445], [8.143, 2.936, 15.513], [2.023, 2.031, 18.66], [5.918, 7.364, 18.597], [5.412, 8.281, 16.387]]}, "structure_after_r2SCAN": {"cell_angstrom": [10.5, 10.5, 30.0], "elements": "Si O Si Si Si O O O O Si O O Si O O O O O Si O O Si O O Si Si O Si O Si O O O O Si O O Si O Si O O O Si Si O Si Si Si O Si O O O Si O O O O O O O O Si O O O O O Si O O Hf O Hf O O O O O O Hf O O O Hf Hf O Hf O O Hf Hf Hf O O Hf O Hf O O Hf Hf Hf O Hf O O O Hf O O Hf Hf Hf O O O O O O Hf O O Hf O O O O O O O O O O Hf O O Hf Hf O O O O O O O O P Pr O O Pr O O Pr O O Pr O O Pr P Pr O O", "tags": "0000100111000100000111001101100111011011100001101100001110011011110010002212121222122121222221112111211221222211221221211221112222211111121111111111111111111111111111", "positions_angstrom": [[8.664, 9.329, 6.41], [10.185, 8.838, 6.349], [7.684, 6.596, 6.263], [7.259, 2.282, 8.689], [7.961, 9.054, 11.784], [2.057, 10.131, 6.331], [5.978, 1.662, 7.895], [2.512, 6.287, 11.747], [6.632, 3.605, 13.793], [2.809, 2.384, 9.258], [9.453, 3.037, 5.416], [3.985, 9.291, 7.806], [4.941, 5.082, 6.436], [10.154, 10.262, 9.595], [10.035, 4.465, 7.666], [1.264, 8.725, 8.395], [8.048, 9.364, 7.93], [1.68, 3.224, 8.463], [7.469, 8.053, 8.73], [3.859, 9.906, 12.678], [3.566, 7.348, 9.668], [2.277, 9.944, 12.306], [6.226, 5.941, 5.92], [8.746, 0.332, 5.8], [5.233, 4.351, 9.354], [3.942, 6.548, 11.028], [8.416, 2.32, 7.574], [9.179, 0.79, 10.404], [4.208, 3.142, 9.362], [5.539, 1.998, 6.35], [4.389, 0.881, 6.079], [8.863, 4.387, 11.71], [0.435, 7.793, 10.748], [7.734, 1.204, 9.79], [3.386, 0.126, 7.121], [2.446, 2.161, 10.82], [0.428, 4.707, 10.136], [2.026, 5.938, 6.284], [8.86, 10.412, 11.722], [5.035, 9.16, 11.853], [6.744, 3.714, 9.31], [6.88, 1.986, 5.427], [7.811, 8.13, 5.662], [4.512, 8.522, 9.108], [0.859, 4.606, 8.58], [9.948, 2.204, 10.492], [2.06, 2.359, 12.379], [1.22, 8.806, 6.773], [10.15, 3.673, 11.159], [4.901, 5.279, 10.672], [9.922, 4.499, 6.036], [8.8, 5.603, 5.641], [1.813, 5.718, 7.885], [5.887, 7.891, 8.589], [1.15, 7.162, 12.085], [0.673, 3.277, 12.397], [4.829, 9.56, 10.3], [4.932, 5.23, 8.04], [3.539, 5.602, 5.818], [2.005, 9.821, 10.714], [1.683, 0.824, 12.878], [0.9, 5.006, 5.52], [4.858, 7.521, 11.976], [0.796, 9.139, 9.86], [7.832, 8.288, 10.293], [6.497, 9.575, 12.301], [4.967, 3.49, 6.126], [1.839, 7.519, 6.031], [1.65, 8.548, 12.935], [8.409, 1.913, 6.003], [7.998, 6.759, 7.878], [3.024, 1.074, 8.364], [6.161, 5.48, 22.211], [7.273, 3.73, 21.921], [4.409, 0.293, 19.667], [9.994, 0.227, 21.723], [8.018, 0.627, 19.223], [7.603, 1.981, 23.735], [5.555, 10.49, 17.928], [4.794, 1.977, 23.687], [9.993, 3.723, 21.719], [3.497, 0.227, 23.31], [8.213, 3.257, 18.552], [2.025, 0.226, 21.918], [7.274, 0.232, 21.921], [9.767, 7.308, 19.528], [0.909, 1.977, 22.2], [5.121, 3.02, 17.772], [0.911, 8.977, 22.202], [2.352, 8.978, 23.732], [2.352, 1.98, 23.726], [8.749, 3.727, 23.308], [0.911, 5.476, 22.201], [6.902, 1.908, 18.016], [3.962, 1.269, 15.617], [8.701, 8.955, 19.958], [6.162, 8.981, 22.209], [7.064, 3.104, 16.145], [7.386, 9.249, 18.394], [5.477, 5.439, 19.991], [4.745, 0.23, 21.727], [1.719, 5.487, 17.841], [9.754, 3.94, 19.657], [8.748, 0.229, 23.31], [7.605, 5.478, 23.737], [4.178, 10.073, 16.388], [10.046, 1.978, 23.679], [4.795, 5.479, 23.685], [2.023, 7.227, 21.919], [6.158, 1.98, 22.21], [0.2, 4.05, 17.928], [8.416, 1.791, 14.459], [3.497, 7.226, 23.311], [3.495, 3.727, 23.31], [9.881, 10.689, 19.647], [9.992, 7.226, 21.719], [4.795, 8.977, 23.682], [0.749, 9.052, 20.027], [2.352, 5.477, 23.731], [0.203, 5.834, 16.056], [6.045, 8.883, 19.981], [8.751, 7.228, 23.31], [7.605, 8.984, 23.736], [0.111, 10.619, 17.76], [4.486, 3.578, 19.615], [0.466, 2.067, 15.821], [4.744, 7.228, 21.726], [10.047, 5.475, 23.676], [4.744, 3.727, 21.727], [2.024, 3.729, 21.914], [10.047, 8.972, 23.678], [0.31, 2.024, 19.952], [8.657, 5.654, 19.413], [8.549, 7.724, 17.796], [3.505, 8.942, 19.903], [9.564, 0.627, 15.938], [3.126, 6.935, 18.465], [7.273, 7.231, 21.926], [2.088, 8.748, 18.454], [4.782, 7.277, 19.554], [2.471, 4.22, 16.334], [3.297, 1.898, 19.87], [5.89, 1.921, 19.999], [7.795, 0.336, 16.844], [9.924, 9.594, 14.932], [2.791, 4.232, 18.909], [8.504, 7.968, 12.776], [3.022, 10.59, 18.054], [5.657, 7.13, 16.091], [0.762, 7.897, 15.209], [0.305, 6.344, 13.175], [8.803, 4.25, 14.797], [4.543, 3.521, 15.41], [0.66, 7.364, 17.986], [4.63, 6.038, 15.876], [0.806, 4.037, 14.718], [2.53, 8.838, 16.361], [2.938, 3.134, 13.462], [8.518, 5.457, 17.032], [0.633, 5.573, 20.031], [7.016, 6.619, 15.536], [8.055, 5.87, 13.151], [7.721, 3.098, 14.732], [1.81, 2.169, 17.84], [5.834, 7.48, 17.649], [5.29, 8.51, 15.494]]}, "notes_on_the_results": {"known_limit": "Where our DFT code holds a lanthanide's 4f shell in the core, it uses pslibrary's PAW files with an added f projector. That projector was set by agreement with VASP, so a repeat in VASP isn't wholly independent. "}, "run_times": ["melt and quench of 2 cells with the learned potential PET-MAD, 64 runs (166 atoms): 2,110 to 5,185 s each on 4 vCPUs (AMD EPYC, Intel Xeon).", "r²SCAN relaxation in our DFT code, 127 runs (166 atoms): 153 to 1,042 s each on 16 vCPUs (AMD EPYC, Intel Xeon).", "HSE06 single point in our DFT code, 4 runs (166 atoms): 473 to 722 s each on 16 vCPUs (AMD EPYC)."]}